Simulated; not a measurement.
{"title": "Selective deposition: Ru(tmm)(CO)₃ [tricarbonyl(trimethylenemethane)ruthenium] on a layer of the inhibitor Hhfac [hexafluoroacetylacetone (enol)] on bare Cu(111)", "layer": {"each_molecule_binds_by": "Hhfac → C₅HO₂F₆* + ½ H₂", "molecules_in_the_full_cell": 4, "molecules_per_nm2": 2.7, "note": "The layer is taken as given here, whether or not it would form and last at a process's temperature."}, "notation": "A star marks what is bound to the surface, and an inhibitor's group is written as its formula in square brackets.", "series": [{"series": "Selective deposition: Ru(tmm)(CO)₃ [tricarbonyl(trimethylenemethane)ruthenium] on a layer of Hhfac [hexafluoroacetylacetone (enol)] on each surface", "what_changes": "the surface"}, {"series": "Selective deposition: each precursor on a layer of Hhfac [hexafluoroacetylacetone (enol)] on bare Cu(111)", "what_changes": "the precursor"}, {"series": "Selective deposition: Ru(tmm)(CO)₃ [tricarbonyl(trimethylenemethane)ruthenium] on a layer of each inhibitor on bare Cu(111)", "what_changes": "the inhibitor"}], "method": {"slab": "The slab was cut from the bulk crystal, with 4 atomic layers. The lowest 2 are held at the bulk's places. Its pattern was then repeated in a wider cell. Learned potentials proposed the layer's packing. For this record DFT relaxed all but the 54 held atoms of the slab's 164 (Cu₁₀₈C₂₀H₄O₈F₂₄), in a periodic cell of 13.08 by 13.08 Å at 120° (1.48 nm²) that is 30 Å high. Those atoms and that height are the full layer's.", "dft": "Plane-wave PAW DFT, with a cutoff of 570 eV (around which the plane waves fade out), a 2×2 mesh of k-points shifted from Γ by 0.5 and 0.5 of a step, Gaussian smearing of 0.2 eV and a dipole correction. Each gas is one molecule in a box, at the same cutoff. Structures were converged on r²SCAN+rVV10's own forces, to 0.05 eV/Å, or at worst 0.1, unless a doubt says otherwise, by our optimiser, in which a learned potential only chooses the next point. Each energy is then a single point with a search for lower electronic states, magnetic ones included. The values in optB88-vdW and rev-vdW-DF2 are such single points on r²SCAN+rVV10's structures, and not those methods' own minima or saddles.", "search": "The structures were proposed by the potential PET-MAD (PET-MAD-S 1.6, learned from r²SCAN without spin), with D3(BJ) added. For binding, the whole precursor was dropped on the layer from up to 32 starts, and the lowest were briefly annealed with the layer. A reaction's own start counts as bound too, unless the potential's way in to it has a hump that would hinder it. A lower start behind such a hump is noted, or listed as a reaction if it binds by over 1.8 eV. Each search's energies count from the lowest, in DFT, of a few forms of the layer alone, among them any lower one that it had itself made. These reactions were searched, unless a note says otherwise: up to three sorts with the face itself, at the roomiest places that the layer leaves, and the likeliest of a few sorts of attack on the inhibitor. For each, the precursor was lowered into the layer from up to 32 starts, held with its bonds half made, and annealed. The lowest structures were climbed to saddles, or scanned along those bonds. Where the top was low, the precursor was also drawn back out by stages, to look for a higher point on its way in. DFT then converged the best path's top and its products, but didn't follow the path between them. A saddle has a negative curvature in DFT along the reacting bonds, and may have soft unstable motions besides. Where none was reached, the top is a structure that springs held, without the springs' energy, which can lie above or below the true saddle. Where the way in has a top too, the values are for the one whose free energy at 500 K is estimated to be higher, and each rate takes whichever is higher by its own method and temperature. One search or more was repeated with springs that keep the face's reacting atoms or the attacked inhibitor in place, as its first path had strayed. That can also bar a real path, such as one that pulls an atom out of the face. A second learned potential also annealed some of the best structures, and its structure is used where DFT found that clearly lower. A lower pose or path, or another reaction altogether, may exist.", "warnings": "The optimiser's points go through the program's interface for dynamics, which can warn of a trajectory's energy whenever the search jumps to an unrelated structure. A real change of electronic state at a given structure shows against its single point, and is then listed as a doubt.", "states": "All of these are r²SCAN+rVV10's, unless a key names another method. An atom's number is its place in the cell, and a bonded neighbour is any atom within about 1.3 times the sum of the covalent radii, which at a saddle can be a mere contact. Energies count from the surface before the step, with any arriving gas far away. The dipole is the whole cell's, and is positive where its positive end is on top. The room above a site is the mean distance to the inhibitors' nearest heavy atom from points 1.5, 3 and 4.5 Å above it, each counted up to 6 Å. Positions are those of the precursor and the atoms that hold it, with the vacuum along +z.", "rates": "Rates are by transition-state theory, from each named method's energies on r²SCAN+rVV10's structures, with a value for each temperature. The spread is the range of the methods' logarithms. rev-vdW-DF2 and optB88-vdW are close kin, so their agreement shows little. Gases are ideal, with their translation, rigid rotation, symmetry number and spin. Estimated vibrations come from a rule of ours, which turns a gas's rigid motions into soft vibrations and is fitted to calculated ones, so their prefactors are only typical ones. On 919 calculated states, most of them outside that fit, it misses the free energy's thermal part by 12% on average (about 13-fold in a rate at 280 °C), and by far more with bulky ligands, so it's shifted to match a like calculated state where there is one. For a bulky precursor that is bonded or reacting on an insulator's layer, that shift instead comes from fits of ours to how tightly its structure is held, made on about 4,000 calculated states. With each face left out in turn, they miss those states' thermal part by 5% on average (about threefold in a rate at 250 °C). They're less sure in the most crowded states, and at a top that is no saddle. On a conductor's layer the same fits are used, and are less sure, since they were made on insulators. They're corrected there by half of their mean miss on the clean face, for that precursor or else for others. Every site is taken to cover 0.2 nm², to match the calculated one, to ignore its neighbours and to trap each molecule that strikes it while it's empty. Desorption follows from that by detailed balance. “At once” marks a constant over kT/h, about 10¹³ s⁻¹, where this theory fails and no spread is given. A reaction's rate is how fast an unreacted site is converted for good, if that were its only reaction. A product can fall back until its by-product leaves, or until a further step uses it up, which is assumed to take a second. Only the time that a site spends unreacted is counted, so a rate can exceed that step's. The rate includes the wait for a molecule, so it can't exceed the collisions, and methods that all reach that limit may still differ on the barrier. Tunnelling, other conformers and a weakly bound molecule's free gliding are left out, so the spread isn't the whole error. These are single steps on an ideal face, and not rates of growth."}, "known_errors": ["A second check judged r²SCAN+rVV10's mean errors by pass marks that we fixed beforehand. Its measurements are mostly of small molecules, and its desorptions mostly of weakly bound ones, near 200 K. The 55 free-energy barriers to desorption from metals were 22% off, mostly too high, which passes, but is no better than guessing one value for all (rev-vdW-DF2 was 30% off, mostly too low, and misses). Without Au and Ag r²SCAN+rVV10's error is 32%, which would miss. The 31 on bare oxides and graphite were 18% off, which passes (rev-vdW-DF2 was 29% off, and misses). The 20 prefactors of desorption were 1.5 decades off, mostly too high, which only just passes, but is no better than guessing one value for all. The 16 free-energy barriers to a first reaction on metals were 26% off, mostly too low, which misses (rev-vdW-DF2 was 26% off, mostly too low, and misses). The 14 free-energy barriers to a layer's decomposition on metals were 51% off, mostly too high, which misses, and is no better than guessing one value for all (rev-vdW-DF2 was 50% off, and misses). The worst was four times too high, in a perfect layer that left its fragments no free site, and 3 more layers gave no value. The 10 chances that a precursor reacts at a collision were 4.2 decades off, too high in 8, which misses, and is no better than guessing one value for all (rev-vdW-DF2 was 4.0 decades off, too high in 8, and misses). About half of those references are our estimates from the dose that saturates a face, whereas the calculation is for its best site. The 12 chances that H₂ or CH₄ reacts at a collision with a metal were 1.6 decades off, too high in 12, which passes (rev-vdW-DF2 was 1.0 decades off, too high in 10, and passes). The 43 full layers' densities were 27% off, which misses. On metals the outcome was right for 42 of 43 molecules that react on heating, and 18 of 27 that leave whole, which misses. Another 5 of its slowest cases hadn't ended. No rate was checked for a precursor of Mo, Ru or Hf, on a native oxide, or for any precursor on a layer.", "The layer is one packing in a small periodic cell, on an ideal slab, and a missing molecule repeats in every cell. A real layer has a range of gaps, and boundaries and dirt, and can spread aside to make room. A co-reactant can also change it, as by hydrolysing a silane's remaining ligands. So these numbers don't say whether a real film grows. No barrier in a layer has been checked against a measurement.", "Forty cases on layers were searched again, from another seed and with twice the effort. In r²SCAN+rVV10, 76 bound states moved by 0.06 eV on average (5% of the binding), and three were lower by 0.2 to 0.9 eV. 126 reactions' tops moved by 0.15 eV (13% of their mean distance from the gas's level): 12 were lower by 0.2 to 1.3 eV, and 14 higher by 0.2 to 1.0. Both searches share their potentials and their rules for sites, and can miss the same path.", "Outside the rates, energies are electronic ones, extrapolated to no smearing, with no zero-point, thermal or entropy terms and no spin–orbit coupling. They hold for this slab and coverage, and the slab's size wasn't varied for this case.", "These are calculated steps on ideal slabs, and no forecast of whether or where a film grows, even where the methods agree. A rule that we built on such steps called 22 of 50 published cases of selective deposition rightly (44%), where always saying “no selectivity” gets 25."], "on_the_layer_with_one_molecule_missing": {"the_layer_alone": {"room_above_the_roomiest_site_Å": 2.8, "work_function_eV": 4.74, "dipole_e_Å": 0.19}, "binding": {"doubts": ["Some of these results are doubtful; see the notes after them."], "value": {"quantity": "adsorption energy of the whole precursor, which is negative where it binds", "eV": {"r²SCAN+rVV10": -1.28, "optB88-vdW": -0.71, "rev-vdW-DF2": -0.55}, "agreement": "The slab's 3 methods with dispersion agree on the sign, and span 0.73 eV, or 57% of r²SCAN+rVV10's value."}, "held_by": "bonding of its C to the face's Cu and bonding of its Ru to the face's Cu", "shortest_distances_Å": {"its C to the face's Cu": 2.08}, "height_of_its_Ru_above_the_undisturbed_layer's_highest_heavy_atom_Å": -2.6, "bader_charge_of_the_bound_molecule_e": -0.54, "notes_on_the_results": {"doubts": ["The search moved inhibitors by up to 2.7 Å across the face, and the energies include that. No barrier to those moves was calculated, so the layer may block more than this shows."]}}, "reactions": [{"sort": "scission of its Ru–CO bond", "equation": "Ru(tmm)(CO)₃ → Ru(tmm)(CO)₂* + CO*"}], "not_searched": ["No further reaction was searched, since in the learned potential the precursor reacts freely with the face itself."], "rates": {"celsius": [150, 250, 350], "gas_pressure_Pa": 10, "log10_collisions_with_a_site_per_second": [4.2, 4.2, 4.1], "the_whole_molecule": {"vibrations": "estimated", "entropy_of_adsorption_J_per_mol_K_at_250_C_and_1_bar": -207, "desorption": {"log10_prefactor_per_second_at_250_C": 18.8, "arrhenius_activation_energy_eV_at_250_C": {"r²SCAN+rVV10": 1.21, "optB88-vdW": 0.64}, "log10_rate_constant_per_second": {"r²SCAN+rVV10": [4.4, 7.2, 9.0], "rev-vdW-DF2": ["at once", "at once", "at once"], "optB88-vdW": [11.1, 12.6, "at once"]}}, "log10_share_of_sites_taken_if_it_did_not_react": {"r²SCAN+rVV10": [-0.4, -3.0, -4.9], "rev-vdW-DF2": [-8.9, -10.0, -10.8], "optB88-vdW": [-6.9, -8.4, -9.5], "spread": [8.5, 7.0, 5.9]}}, "reactions": [{"equation": "Ru(tmm)(CO)₃ → Ru(tmm)(CO)₂* + CO*"}]}}, "run_times": ["annealing of the layer with the learned potential PET-MAD and D3(BJ), 2 runs (150 to 164 atoms): 498 to 705 s each on 16 vCPUs (AMD EPYC).", "search for the precursor's poses on the layer with the learned potential PET-MAD and D3(BJ), 2 runs (167 to 181 atoms): 904 to 951 s each on 16 vCPUs (AMD EPYC).", "search for the precursor's reaction in the layer with the learned potential PET-MAD and D3(BJ), 5 runs (167 to 181 atoms): 2,674 to 4,108 s each on 16 vCPUs (Intel Xeon).", "r²SCAN+rVV10 relaxation of a molecule in the DFT code, with the learned potential PET-MAD choosing the steps, 2 runs (2 to 17 atoms): 12 to 77 s each on 8 vCPUs (AMD EPYC).", "r²SCAN+rVV10 single point of a molecule in the DFT code, with a search for lower electronic states, 2 runs (2 to 17 atoms): 19 to 88 s each on 8 vCPUs (AMD EPYC).", "r²SCAN+rVV10 relaxation, with the learned potential PET-MAD choosing the steps, 17 runs (150 to 181 atoms): 72 to 3,046 s each on 16 vCPUs (AMD EPYC, Intel Xeon).", "anneals by molecular dynamics, and relaxations with a learned potential, and not DFT, 7 runs (167 to 181 atoms): 65 to 371 s each on one shared H100.", "a run of the DFT code that needed more memory, 27 runs (164 to 181 atoms): 428 to 4,991 s each on 16 vCPUs (AMD EPYC, Intel Xeon).", "r²SCAN+rVV10 single point, with a search for lower electronic states, 8 runs (167 to 181 atoms): 909 to 4,203 s each on 32 vCPUs (AMD EPYC, Intel Xeon).", "r²SCAN+rVV10 single point, with a search for lower electronic states, 3 runs (150 to 181 atoms): 1,265 to 4,414 s each on 16 vCPUs (AMD EPYC, Intel Xeon).", "r²SCAN+rVV10 search for a saddle in the DFT code, with the learned potential PET-MAD choosing the steps, 6 runs (167 to 181 atoms): 621 to 4,101 s each on 16 vCPUs (AMD EPYC, Intel Xeon).", "rev-vdW-DF2 single point, with a search for lower electronic states, 2 runs (150 to 164 atoms): 801 to 2,420 s each on 16 vCPUs (AMD EPYC, Intel Xeon).", "optB88-vdW single point, with a search for lower electronic states, 10 runs (164 to 181 atoms): 486 to 2,722 s each on 32 vCPUs (AMD EPYC, Intel Xeon).", "rev-vdW-DF2 single point of a molecule in the DFT code, with a search for lower electronic states, 2 runs (2 to 17 atoms): 11 to 53 s each on 8 vCPUs (AMD EPYC, Intel Xeon).", "optB88-vdW single point of a molecule in the DFT code, with a search for lower electronic states, 2 runs (2 to 17 atoms): 10 to 62 s each on 8 vCPUs (AMD EPYC, Intel Xeon).", "rev-vdW-DF2 single point, with a search for lower electronic states, 9 runs (167 to 181 atoms): 547 to 3,690 s each on 32 vCPUs (AMD EPYC, Intel Xeon).", "optB88-vdW single point, with a search for lower electronic states (150 atoms): 1,128 s on 16 vCPUs (AMD EPYC)."]}